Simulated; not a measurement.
{"formula": "AgZnPO4", "space_group": "P2_1/c", "property": "point defect", "of": {"defect": "interstitial H"}, "method": {"name": "r²SCAN supercell at one k-point, searched from several starting structures in PBEsol, corrected for its size, and set against HSE06's band edges", "program": "VASP 6.6.1, with our DFT code for the band edges and the permittivity, and pydefect 0.10.1 for the correction", "known_error": "Hydrogen's levels were 0.07 eV from measured ones on average in eight semiconductors, though in wide gaps it came out deep where a shallow state is also seen; formation energies were 0.5 eV off for Schottky and Frenkel pairs, nearly all in halides, and a like calculation of neutral oxygen vacancies was 0.8 eV off."}, "notes": ["Charges from +1 to −1 were calculated, in a supercell of 112 atoms whose images lie 12.5 Å apart. There, at one mean-value k-point, away from Γ, VASP relaxed twelve defect structures with PBEsol, and then, with r²SCAN, the best at each charge that the defect held. A relaxation stops, often at its first step in the second functional, once it is predicted to gain under 4 meV more in the first or 8 meV in the second, and that gain is counted. One that runs out of steps may have up to 50 meV left. The size correction (after Kumagai and Oba) uses a static permittivity of 5.9 to 7.4 by axis.", "Only its likeliest places were calculated, so a lower one may have been missed. Only the nearest neighbours are listed, so longer bonds may be left out. HSE06 often makes so wide a gap too narrow, by a few tenths of an eV or, in the widest, by over 2 eV, so levels may lie further from one edge or both than is given, and one just inside the true gap may be missed. The edges' error also passes into the formation energies of charged states, and of those with a shallow or localised carrier.", "The remaining notes are on the crystal's structure and ground state.", "r²SCAN puts Cu's and Ag's filled d levels too high, so such a compound's gap is typically 0.8 to 1.5 eV too narrow, and can close."], "structure": {"cell": {"a": 5.119, "b": 10.447, "c": 8.871, "beta": 124.08}, "sites": [["Ag", "4e", 0.1705, 0.1058, 0.4843], ["Zn", "4e", 0.3429, 0.6579, 0.5262], ["P", "4e", 0.3853, 0.1059, 0.2066], ["O", "4e", 0.0709, 0.1221, 0.1905], ["O", "4e", 0.3509, 0.671, 0.1155], ["O", "4e", 0.351, 0.1645, 0.0377], ["O", "4e", 0.4771, 0.5371, 0.7237]], "relaxed_in": "r²SCAN", "starting_structure": "a measured one from the Crystallography Open Database"}, "values": {"host_band_gap_eV": 3.59, "stable_charges": [1, -1], "transition_levels": [{"charges": "+1/-1", "above_valence_band_eV": 2.68, "below_conduction_band_eV": 0.91}], "formation_energy_with_fermi_level_at_valence_band_top_eV": {"+1": -0.61, "0": 2.28, "-1": 4.76}, "formation_energy_with_fermi_level_in_mid_gap_eV": 1.19, "growth_for_these_energies": {"favours_the_defect": "most", "chemical_potentials_from_elements_at_0_K_eV": {"H": -1.02}, "in_equilibrium_with": ["elemental Ag", "solid Zn₂P₂O₇ from the Materials Project", "solid ZnHPO₄·H₂O from the Materials Project"]}, "capture_of_a_carrier": {"charge_before": -1, "captures": "hole", "zero_phonon_line_eV": 2.47, "relaxation_energy_eV": 0.7, "mean_phonon_energy_meV": 49, "huang_rhys_factor": 14.1, "classical_barrier_to_nonradiative_capture_eV": 1.13, "emission_peak_if_radiative_eV": 1.78, "emission_width_at_300_K_eV": 0.51}}, "ground_state": {"method": "r²SCAN", "program": "our DFT code", "energy_above_hull_meV_per_atom": 0, "magnetic_order": "none"}, "notes_on_the_results": {"notes": ["Aligned by the mean electrostatic potential, HSE06's valence-band top lies 0.90 eV below r²SCAN's, and its conduction-band bottom 0.47 eV above r²SCAN's, whose gap is 2.22 eV with the supercell's settings. Unless it is said below, a deep level stays put while those edges move, so its depth changes by that edge's shift.", "The level (+1/−1) takes more than one electron at once (negative U), and there the charge 0 lies 0.21 eV higher.", "At a charge of +1, it has 1 O at 1.03 Å. At a charge of −1, it has 2 Ag at 1.76 Å.", "From H₂ gas at 1000 K and 1 bar, whatever else that would form, H⁺ costs −0.92 eV with the Fermi level at the valence-band top.", "At a charge of −1 the defect can capture a hole from the valence-band top, which frees 2.47 eV. The atoms then move, by 3.2 amu^½ Å in mass-weighted distance, and give 0.70 eV to phonons, so the emission peaks at 1.78 eV. Of that relaxation, 0.31 eV is the correction for the cell's size, mostly for the ions' polarisation beyond it. The motion and its forces are only those within the cell. By the forces that set off that motion, the phonons' mean energy is 49 meV, and so the Huang–Rhys factor is 14. That makes the band 0.44 eV wide at half its height in the cold, and 0.51 eV at 300 K. The two states' parabolas cross 1.1 eV up, which is the classical barrier to capture without light. Any error in HSE06's gap passes into these energies. This capture is at the level (0/−1), 2.47 eV above the valence-band top and 1.12 eV below the conduction-band bottom. That isn't among the levels above, since the state at a charge of 0 misses being stable by 0.21 eV where it comes nearest. In that state, with one unpaired electron and 70% of the atoms' spin on two Ag and one H, it has 2 Ag at 1.73 Å. Stiff modes rule the phonons' mean energy, so the Huang–Rhys factor is a lower bound. The hole is taken from its band's edge, though by this method it first traps itself in this crystal, by 0.69 eV, which would lower the zero-phonon line by as much. In our tests in GaN, this method's emission peaks were 0.15 to 0.9 eV too low.", "H₂ and O₂ are taken as no richer than at 1000 K and 1 bar, and all else is at 0 K. Steam and hydrogen's other gaseous compounds are counted only as solids at 0 K, so in a crystal that hydrogen reduces easily the true formation energy is higher. With the Fermi level less than 0.61 eV above the valence-band top its energy is below zero, so it would form until it had pushed the Fermi level back.", "The remaining notes are on the crystal's structure and ground state.", "An estimate puts this formula's other structure higher. It rests on a stored DFT result in our DFT code's r²SCAN+rVV10, shifted by a fit to the scale of our DFT code's r²SCAN. Only the shift depends on a structure that a learned potential relaxed."]}, "run_times": {"this_property": ["Our DFT code, r²SCAN single point (28 atoms, 36 k-points): 16 s on 4 vCPUs (Intel Xeon Platinum 8488C).", "Our DFT code, HSE06 single point with band energies (28 atoms, 45 k-points, bands at 3 k-points): 7.2 min on 16 vCPUs (Intel Xeon).", "Our DFT code, r²SCAN single point with band energies (28 atoms, 72 k-points, bands at 4 k-points): 6 s on 16 vCPUs (AMD EPYC).", "Our DFT code, r²SCAN DFPT Γ-point phonons, permittivity and Born charges with their ground state (28 atoms, 54 k-points, further k-points of its own for the field's response): 3.5 min on 16 vCPUs (AMD EPYC).", "pydefect, finite-size charge corrections, 13 runs: 2 to 4 s each on 4 vCPUs, summing to 32 s.", "Its runs, timed or not, include those on the perfect crystal, and any on an element, but not those behind its hull of competing phases."]}}